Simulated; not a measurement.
{"formula": "Ba2Ir4In13", "space_group": "Cmc2_1", "property": "optical response and colour of a metal", "method": {"name": "r²SCAN", "program": "dft", "known_error": "In our tests on 21 metals, its reflectance near 633 nm missed the measured one by 4 percentage points in the median, but by 19 to 28 in copper, TiN and AuAl₂, and in an earlier test by 38 in VN."}, "notes": ["The spectrum is that of independent particles, without local fields or spin–orbit coupling. The free electrons' damping isn't calculated, but taken as 0.1 eV. The transitions between bands are smeared by 0.1 eV, and their lifetimes, which would smooth peaks and dips, are left out.", "A reflectance is a flat surface's at normal incidence, and the colour is that of its mirror reflection in daylight. They and ε are means over polarisations. The film is free-standing and has that mean ε, and the sunlight is AM1.5G. The sphere is far smaller than the wavelength, and a value for a range is a mean over photon energy.", "The lowest plasmon is taken as the first energy at which ε₁ rises through zero with an ε₂ under 2, or under 5 if that zero is sharp. The strongest peak of energy loss can lie far higher. Over 8 eV ε₁ often grazes zero, so the plasmon can be many eV wide, and another zero could have counted. Its energy hasn't been tested against measurement."], "values": {"unscreened_plasma_energy_of_free_electrons_eV": 2.64, "least_unscreened_plasma_energy_over_polarisations_eV": 1.39, "polarisation_of_plasmon_and_onset": "along a", "lowest_plasmon_eV": 11.89, "interband_onset_eV": null, "reflectance_percent": {"450 nm": 50, "550 nm": 52, "633 nm": 53, "650 nm": 54}, "permittivity_at_633_nm": {"ε1": 1.4, "ε2": 21}, "interband_ε2": {"0.5 eV": 51, "0.75 eV": 36, "1 eV": 31, "1.25 eV": 26, "1.5 eV": 24, "2 eV": 21, "3 eV": 13, "5 eV": 8.2}, "colour_CIELAB": {"L*": 78, "a*": 0, "b*": 2, "C*": 2}, "sunlight_absorbed_by_an_opaque_piece_percent": 45, "daylight_through_a_10_nm_film_percent": 23, "width_of_hyperbolic_range_eV": 0.0, "absorption_of_a_small_sphere_in_water_um2_per_um3": {"400 to 700 nm": 15, "700 to 1350 nm": 5.3}, "mean_interband_ε2_from_800_to_2500_nm": 32}, "structure": {"cell": {"a": 4.516, "b": 29.176, "c": 13.753}, "sites": [["Ba", "4a", 0, 0.0399, 0], ["Ba", "4a", 0, 0.2475, 0.3231], ["Ir", "4a", 0, 0.0818, 0.6923], ["Ir", "4a", 0, 0.0883, 0.3126], ["Ir", "4a", 0, 0.1849, 0.6289], ["Ir", "4a", 0, 0.1907, 1.0006], ["In", "4a", 0, 0.0027, 0.2536], ["In", "4a", 0, 0.1145, 0.5001], ["In", "4a", 0, 0.1464, 0.1644], ["In", "4a", 0, 0.1561, 0.8211], ["In", "4a", 0, 0.2749, 0.6046], ["In", "4a", 0, 0.2844, 0.0183], ["In", "4a", 0, 0.3494, 0.836], ["In", "4a", 0, 0.3598, 0.1665], ["In", "4a", 0, 0.3624, 0.4857], ["In", "4a", 0, 0.4286, 0.6797], ["In", "4a", 0, 0.4316, 0.3223], ["In", "4a", 0, 0.4549, 0.8969], ["In", "4a", 0, 0.4627, 0.1079]], "relaxed_in": "r²SCAN", "starting_structure": "a measured one from the Crystallography Open Database"}, "ground_state": {"method": "r²SCAN", "program": "dft", "energy_above_hull_meV_per_atom": 0, "magnetic_order": "none"}, "notes_on_the_results": {"notes": ["The free electrons' plasma energy is 2.64 eV (4.0 along a, 1.4 along b and 1.6 along c). The plasmon is given for light polarised along a, where the crystal conducts best. That polarisation's ε₁ first rises through zero at 1.29 eV, but with an ε₂ of 21 that is too damped to count as a plasmon. The lowest zero that is sharp, or has little loss, is the plasmon at 11.89 eV.", "For light polarised along a, the ε₂ of the transitions between bands is already over 1 at 0.3 eV, the lowest energy that is looked at, so no onset is given. A clear window, in which it stays under 1 just above the plasmon, is looked for only where the plasmon lies under 5 eV.", "At 633 nm, depending on the polarisation, it reflects 49% along a, 55% along b and 56% along c, a contrast of 7 points.", "The absorption of a small sphere of it in water has no strong, clear peak between 0.5 and 5 eV, but rises to 64 μm² per μm³ by 5 eV. The sphere's plasmon needs ε₁ near −3.5 and a small ε₂.", "From 2.17 eV to 3.53 eV, ε₁ is negative for one polarisation and positive for another, and that is the widest of several such stretches. But to count as hyperbolic it has to be larger in size than ε₂ in both, and no such range is 0.05 eV wide. Within that stretch it comes nearest at 2.72 eV, where ε is 2.7 + 14i along a, −2.4 + 16i along b and −3.0 + 16i along c."]}, "run_times": {"this_property": ["r²SCAN single point with independent-particle optics (38 atoms, 80 k-points, 572 bands, k·p interpolation between the k-points): 7.4 min on 16 vCPUs (AMD EPYC)."]}}